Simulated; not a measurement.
{"formula": "MnFeAl4", "space_group": "P4/mmm", "property": "plasma frequency and Fermi velocity", "method": {"name": "r²SCAN", "program": "The DFT code and BoltzTraP2 26.3.1", "known_error": "In our tests on 28 metals, its plasma frequencies missed the measured ones by 13% in the median and were mostly too high, most of all in the magnets Fe and FeSn, at 1.7 and 2.6 times the measured."}, "notes": ["BoltzTraP2 interpolated the bands from 432 irreducible k-points. The sums over the Fermi surface are at 300 K, without spin–orbit coupling. The plasma frequency is Drude's, unscreened. All electrons are taken to have one mean free path λ, which isn't calculated. Correlations that make electrons heavier are left out.", "These are the figures of the magnetic order that is given, and can change much with that order.", "The remaining notes are on the crystal's structure and ground state.", "r²SCAN puts the magnetic metals Cr, Fe and Co too low in energy beside many of their compounds, so one that has been made can seem unstable, most of all where that element is among its competing phases.", "r²SCAN can give a metal moments that are too large, or that the real one lacks, and can choose the wrong order."], "values": {"plasma_frequency_eV": 2.56, "rms_fermi_velocity_1e5_m_per_s": 3.94, "resistivity_times_mean_free_path_1e-16_ohm_m2": 32.1, "lowest_plasma_frequency_eV": 0.5, "highest_plasma_frequency_eV": 3.12, "resistivity_times_mean_free_path_along_best_axis_1e-16_ohm_m2": 21.8, "resistivity_times_mean_free_path_along_worst_axis_1e-16_ohm_m2": 580}, "structure": {"cell": {"a": 3.03, "c": 8.708}, "sites": [["Mn", "1a", 0, 0, 0], ["Fe", "1d", 0.5, 0.5, 0.5], ["Al", "2g", 0, 0, 0.3519], ["Al", "2h", 0.5, 0.5, 0.1649]], "relaxed_in": "r²SCAN", "starting_structure": "a calculated one from the Open Quantum Materials Database"}, "ground_state": {"method": "r²SCAN", "program": "dft", "energy_above_hull_meV_per_atom": 35, "magnetic_order": "antiferromagnetic"}, "notes_on_the_results": {"notes": ["The plasma frequency is 3.12 eV in the ab plane and 0.50 along c, with a root mean square of 2.56.", "The resistivity times λ is 21.8 × 10⁻¹⁶ Ω m² in the ab plane and 580 along c, with a harmonic mean of 32.1."]}, "run_times": {"this_property": ["r²SCAN single point with band energies, 7 runs (24 atoms, 256 k-points, spin-polarised): from 20 s (bands at 40 k-points) to 61 s (bands at 320 k-points) on 16 vCPUs (AMD EPYC), summing to 5.2 min.", "BoltzTraP2, band interpolation and Boltzmann transport, 4 runs (24 atoms, 16 bands): from 3 s (40 irreducible k-points) to 5 s (432 irreducible k-points) on 4 vCPUs (AMD EPYC), summing to 16 s.", "Together these used 85 vCPU-minutes."]}}